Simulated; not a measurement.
{"formula": "KGe3TaO9", "space_group": "P-6c2", "property": "surface energy and band edges", "of": {"face": "(2 1 -3 0)", "terminations": ["2 O, with GeO at 0.11 Å beneath it as cut", "2 O, with Ge at 0.18 Å and 2 O at 0.41 Å beneath it as cut"]}, "method": {"name": "r²SCAN on a slab", "program": "dft"}, "notes": ["The cut parts a slightly buckled plane of atoms, and a face that ends in the whole plane can have very different values.", "The cut breaks 9.5 K–O (2.93 to 3.56 Å), 4.2 Ge–O (1.73 to 1.76 Å) and 2.1 Ta–O (1.97 Å) bonds per nm², for the two new faces together.", "The slab's two sides differ, so its energy and stress are their means, and any pair of numbers is in the order of the terminations.", "The slab is bare and stoichiometric. A learned potential (PET-OMat) chose its cut and starting positions, from which r²SCAN relaxed it, with its middle held.", "The values leave out spin–orbit coupling.", "The remaining notes are on the crystal's structure and ground state.", "In a wide-gap oxide of Ti, V, Nb, Ta, Mo or W, the gap in r²SCAN is typically 0 to 15% below the measured edge of absorption, by our tests."], "caution": "Some of these results are doubtful; see the notes after them.", "values": {"mean_surface_energy_J_per_m2": null, "ionisation_energy_eV": null, "electron_affinity_eV": null}, "structure": {"cell": {"a": 6.99, "c": 10.215}, "sites": [["K", "2a", 0, 0, 0], ["Ge", "6k", 0.4485, 0.0429, 0.25], ["Ta", "2c", "1/3", "2/3", 0], ["O", "6k", 0.4013, 0.2676, 0.25], ["O", "12l", 0.1066, 0.429, 0.1099]], "relaxed_in": "r²SCAN", "starting_structure": "a measured one from the Crystallography Open Database", "slab": {"atoms": 224, "thickness_A": 18.3, "surface_cell": {"a": 10.22, "b": 18.49, "gamma": 90.0}}}, "ground_state": {"method": "r²SCAN", "program": "dft", "energy_above_hull_meV_per_atom": 12, "magnetic_order": "none"}, "notes_on_the_results": {"notes": ["More than 3.5 Å below the face, neighbouring atoms move 0.6 Å against each other as the slab relaxes, so it may no longer be a piece of this crystal. So its figures are unreliable, and none is given as a value."], "on_the_method": {"known_error": "None applies, since it gives no value."}}, "run_times": {"this_property": ["The learned potential PET-OMat, first guess at the structure, which DFT may not use (28 atoms): 14 s on 4 vCPUs (AMD EPYC).", "The learned potential PET-OMat, screening and relaxations of candidate slabs, 8 runs: from 8 s (at most 128 atoms) to 18 min (at most 128 atoms, 9 faces) on 16 vCPUs, summing to 57 min.", "r²SCAN single point, 31 runs: from 15 s (56 atoms, 18 k-points) to 17 min (224 atoms, 18 k-points, cell with vacuum) on 16 vCPUs (AMD EPYC), summing to 2.6 h.", "r²SCAN single point, 3 runs (28 atoms): from 32 s (28 k-points) to 48 s (42 k-points) on 4 vCPUs (AMD EPYC), summing to 1.9 min.", "r²SCAN relaxation in a fixed cell, 3 runs (cell with vacuum): from 6.2 min (140 atoms, 2 k-points, 26 steps) to 21 min (224 atoms, 8 k-points, 14 steps) on 16 vCPUs, summing to 35 min.", "r²SCAN single point with band energies (224 atoms, 18 k-points, bands at 10 k-points, cell with vacuum): 11 min on 32 vCPUs (AMD EPYC).", "r²SCAN single point with band energies (28 atoms, 18 k-points, bands at 1 k-point): 15 s on 4 vCPUs (AMD EPYC).", "HSE06 single point with band energies (28 atoms, 18 k-points, bands at 1 k-point): 38 s on 16 vCPUs (AMD EPYC).", "Together these used 72 vCPU-hours.", "These runs were for 9 cuts of its faces together."]}}